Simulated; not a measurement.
{"formula": "ReAl12", "space_group": "Im-3", "property": "surface energy and work function", "of": {"face": "(1 1 0)", "termination": "half a plane of Al, with 2 Al at 1.04 Å and 2 Al at 1.68 Å beneath it as cut"}, "method": {"name": "r²SCAN on a slab", "program": "dft", "known_error": "In our r²SCAN tests, work functions were 0.2 eV too low on average and up to 0.7 (37 faces of 16 crystals), and five elements' mean surface energies within 21% of measurement; compounds' are untested."}, "notes": ["The surface stress is rough: in our test on one face of a metal, it went from 0.8 to 1.9 N/m with the mesh and the thickness.", "The cut leaves half of one plane on each side, and a face that ends in a whole plane can have very different values.", "The cut breaks 40.4 Al–Al (2.74 to 2.87 Å) and 5.1 Re–Al (2.70 Å) bonds per nm², for the two new faces together.", "The slab is bare and stoichiometric. A learned potential (PET-OMat) chose its cut and starting positions, from which r²SCAN relaxed it. A reconstruction may have been missed, and no other thickness was tried.", "The values leave out spin–orbit coupling."], "structure": {"cell": {"a": 7.481}, "sites": [["Re", "2a", 0, 0, 0], ["Al", "24g", 0, 0.1876, 0.308]], "relaxed_in": "r²SCAN", "starting_structure": "a calculated one from the Materials Project", "slab": {"atoms": 26, "thickness_A": 10.6, "surface_cell": {"a": 6.48, "b": 6.48, "gamma": 109.5}}}, "values": {"surface_energy_J_per_m2": 1.17, "work_function_eV": 4.13, "tensile_surface_stress_averaged_over_directions_N_per_m": 0.5, "outer_atoms_move_out_from_slab_middle_A": {"Al": -0.35}}, "ground_state": {"method": "r²SCAN", "program": "dft", "energy_above_hull_meV_per_atom": 0, "magnetic_order": "none"}, "run_times": {"this_property": ["The learned potential PET-OMat, first guess at the structure, which DFT may not use (13 atoms): 8 s on 4 vCPUs (AMD EPYC).", "The learned potential PET-OMat, screening and relaxations of candidate slabs, 4 runs: from 35 s (at most 112 atoms, 1 face) to 1.8 min (at most 112 atoms, 8 faces) on 16 vCPUs (Intel Xeon), summing to 4.3 min.", "r²SCAN relaxation in a fixed cell, 4 runs (cell with vacuum, 5 steps): from 13 s (26 atoms, 36 k-points) to 62 s (52 atoms, 24 k-points) on 16 vCPUs (AMD EPYC), summing to 2.3 min.", "r²SCAN single point, 7 runs: from 15 s (26 atoms, 81 k-points, cell with vacuum) to 97 s (52 atoms, 54 k-points, cell with vacuum) on 16 vCPUs, summing to 4.6 min.", "Together these used 3.0 vCPU-hours.", "These runs were for 4 cuts of its faces together."]}}